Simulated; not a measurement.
{"conductor": "Ru (hcp)", "boundary": "(20-21)[1-210] symmetric tilt boundary", "disorientation_deg": 31, "guest": "O", "series": ["The resistance that guests add to the (20-21)[1-210] symmetric tilt boundary of Ru (hcp)", "The resistance that O adds to conductors' grain boundaries"], "method": "Landauer transmission at zero bias between two semi-infinite perfect crystals, from plane-wave PAW DFT in our DFT code, in r²SCAN, PBEsol and LAK (the meta-GGA of Lebeda, Aschebrock and Kümmel), all on one structure. The junction's potential comes from a slab of 87 atoms, with about 15 Å or more of each crystal, k-points that span 38 Å or more, a Gaussian smearing of 0.1 eV and no search for lower electronic states. Each crystal's potential comes from a bulk run of its own. The plane waves fade out smoothly around 540 eV in r²SCAN, 510 eV in PBEsol and 570 eV in LAK. The conductance per area, G, is averaged over the electrons' energies at 300 K, with the atoms at rest, and is summed over 1,125 inequivalent k-points in r²SCAN, which the program refined. With G₁ and G₂ the perfect crystals' ballistic conductances, the specific resistance is 1/G − (1/G₁ + 1/G₂)/2, a formula that takes the arriving electrons' directions to be randomised. 1 fΩ m² is 10⁻¹⁵ Ω m². Those sizes and methods are of the cell with 4.18 guests per nm². The clean boundary has the same cutoffs, in its own repeat.", "structure_found_by": "The clean boundary is flat, ordered and at 0 K. 1,447 trials on interatomic potentials, ranked by the learned potential PET-MAD, proposed its forms. r²SCAN relaxed the best in a periodic bicrystal, whose boundaries are about 13 Å apart, and this is the lowest that ended soundly, or the simplest that ties with it. It was then set between two perfect crystals at r²SCAN's lattice, which were held at the offset of that bicrystal's grains, and r²SCAN relaxed the 19 Å between them again, in a slab with about 7 Å or more of each. At 1.39 guests per nm², a learned potential proposed the guest's sites, r²SCAN relaxed 20 of them, and the lowest sound one was taken. Each denser cell starts from that site in a smaller repeat, with no new search, so it needn't be the lowest form at its coverage, and whether it would form wasn't calculated. Every cell was relaxed as a bicrystal with guests at one of its two boundaries, whose grains could part and slide, and then between perfect crystals as the clean one was. The guests are an ordered array, and not a random one. The dilute guest had no moment over 0.1 μB, so no cell has spin.", "tests": "On 15 ordered grain boundaries in 11 conductors, 25 Å of each crystal in the slab changed the resistance by at most 0.5%. Relaxing a region about 10 Å thicker around each of those boundaries changed its resistance by at most 2%. As a second code, SIESTA with TBtrans repeated 200 of our smaller ordered boundaries in PBEsol, on the same structures and by the same formula. Of those, 95 had a guest, and 183 were drawn at random. It gave no result on 2 more. Our DFT code's whole resistance differed from SIESTA's by a median 1.3%, and by at most 20%. In seven null tests, in which the guest was the host's own atom in a shaken supercell, the resistance came within 1.5% of the clean boundary's, and our margin for a real change is twice that. Without the refined run, what the guests add in the main method moved by a median 0.2% of the clean boundary's resistance, and by at most 3%, in 51 cells of 19 cases. A null test at copper's coherent twin was then 3.6% off, so without that run the margin is 7% at a boundary that reflects under a tenth.", "lab_check": "We found no usable measurement of what a known amount of an impurity adds to a boundary's resistance. On elemental metals' clean boundaries this method missed its lab check, as in earlier studies, since real polycrystals resisted up to several times as much.", "the_dilute_site": {"about": "In r²SCAN, PBEsol and RPBE, on r²SCAN's structures, scaled to each method's lattice, at a fixed length and at 0 K. A negative energy favours the boundary over the guest's lowest site in the bulk. In 20 tests, twice the area moved such an energy by about 0.04 eV on average (3 to 6% of the mean size), and by 0.2 eV at most. The lab check above isn't of these energies.", "sort": "an added atom", "distance_from_the_boundary's_plane_A": 0.0, "segregation_energy_eV": {"r²SCAN": -1.19, "PBEsol": -1.3, "RPBE": -1.06}}, "by_coverage": [{"guests_per_nm2": 1.39, "guests'_spacing_along_their_rows_and_between_those_A": [8.1, 8.9], "doubts": ["Some of these results are doubtful; see the notes after them."], "results": {"r²SCAN": {"specific_resistance_fOhm_m2": 0.524, "conductance_per_fOhm_m2": 0.8401, "perfect_crystal's_ballistic_conductance_per_fOhm_m2": 1.5, "percent_of_channels_reflected": 44.1, "program's_estimate_of_the_k_sum's_error_in_the_conductance_percent": 0.8}, "PBEsol": {"specific_resistance_fOhm_m2": 0.527, "conductance_per_fOhm_m2": 0.8355, "perfect_crystal's_ballistic_conductance_per_fOhm_m2": 1.49, "percent_of_channels_reflected": 44.1, "program's_estimate_of_the_k_sum's_error_in_the_conductance_percent": 0.8}, "LAK": {"specific_resistance_fOhm_m2": 0.527, "conductance_per_fOhm_m2": 0.8392, "perfect_crystal's_ballistic_conductance_per_fOhm_m2": 1.51, "percent_of_channels_reflected": 44.3, "program's_estimate_of_the_k_sum's_error_in_the_conductance_percent": 0.8}}, "clean_boundary's_specific_resistance_fOhm_m2": {"r²SCAN": 0.466, "PBEsol": 0.472, "LAK": 0.466}, "added_resistance_fOhm_m2": {"r²SCAN": 0.058, "PBEsol": 0.055, "LAK": 0.061}, "added_as_percent_of_the_clean": {"r²SCAN": 12, "PBEsol": 12, "LAK": 13}, "agreement": "All 3 methods with a value have it raise the resistance, by 12% to 13%.", "in_r²SCAN": {"guest's_neighbours_within_1.25_times_its_shortest_bonds_A": {"Ru": [2.07, 2.07, 2.07, 2.07, 2.13, 2.13]}, "widening_over_the_clean_boundary_A": 0.08, "grains'_slide_from_the_start_A": 0.0, "largest_change_in_a_distance_under_3.5_A_from_the_start_A": 0.02, "guest's_Bader_charge_e": -1.04}, "notes_on_the_results": {"doubts": ["In r²SCAN and PBEsol and LAK this cell or the clean one lacks the second, refined self-consistent run, so their difference is less sure.", "In the transmission's longer slab r²SCAN leaves a force of 0.16 eV/Å on a relaxed atom."]}}, {"guests_per_nm2": 4.18, "guests'_spacing_along_their_rows_and_between_those_A": [2.7, 8.8], "doubts": ["Some of these results are doubtful; see the notes after them."], "results": {"r²SCAN": {"specific_resistance_fOhm_m2": 0.609, "conductance_per_fOhm_m2": 0.7841, "perfect_crystal's_ballistic_conductance_per_fOhm_m2": 1.5, "percent_of_channels_reflected": 47.7, "program's_estimate_of_the_k_sum's_error_in_the_conductance_percent": 0.7}, "PBEsol": {"specific_resistance_fOhm_m2": 0.602, "conductance_per_fOhm_m2": 0.786, "perfect_crystal's_ballistic_conductance_per_fOhm_m2": 1.49, "percent_of_channels_reflected": 47.3, "program's_estimate_of_the_k_sum's_error_in_the_conductance_percent": 0.6}, "LAK": {"specific_resistance_fOhm_m2": 0.62, "conductance_per_fOhm_m2": 0.7779, "perfect_crystal's_ballistic_conductance_per_fOhm_m2": 1.5, "percent_of_channels_reflected": 48.2, "program's_estimate_of_the_k_sum's_error_in_the_conductance_percent": 0.6}}, "clean_boundary's_specific_resistance_fOhm_m2": {"r²SCAN": 0.466, "PBEsol": 0.472, "LAK": 0.466}, "added_resistance_fOhm_m2": {"r²SCAN": 0.143, "PBEsol": 0.13, "LAK": 0.154}, "added_as_percent_of_the_clean": {"r²SCAN": 31, "PBEsol": 28, "LAK": 33}, "agreement": "All 3 methods with a value have it raise the resistance, by 28% to 33%.", "in_r²SCAN": {"guest's_neighbours_within_1.25_times_its_shortest_bonds_A": {"Ru": [2.06, 2.07, 2.17, 2.17, 2.17, 2.17]}, "widening_over_the_clean_boundary_A": 0.27, "grains'_slide_from_the_start_A": 0.01, "largest_change_in_a_distance_under_3.5_A_from_the_start_A": 0.26, "guest's_Bader_charge_e": -1.04}, "notes_on_the_results": {"doubts": ["In r²SCAN and PBEsol and LAK this cell or the clean one lacks the second, refined self-consistent run, so their difference is less sure.", "In the transmission's longer slab r²SCAN leaves a force of 0.15 eV/Å on a relaxed atom."]}}], "the_boundary": {"about": "In r²SCAN, for the clean boundary in the periodic bicrystal. A bond joins atoms within 3.24 Å. An atom is disturbed if its neighbours lie, as a root mean square, over a tenth of the shortest bond from their places in either grain.", "lattice_constants_A": [2.704, 2.704, 4.262], "energy_J_m2": 1.03, "excess_volume_A3_per_A2": 0.12, "repeat's_area_A2": 23.9, "the_boundary's_plane_is": "a mirror", "disturbed_atoms_per_nm2": 25.1, "net_bonds_missing_per_nm2": 12.5, "shortest_distances_A": {"bicrystal": {"Ru–Ru": 2.35}, "bulk": {"Ru–Ru": 2.64}}}, "structure_at_4.18_guests_per_nm2": {"guest's_place_among_the_atoms_between_counted_from_0": 18, "repeat_in_the_plane_A": [[2.7041, 0.0, 0.0], [-1.352, 8.8405, 0.0]], "lower_crystal": {"fills_the_heights_below_A": 2.878, "vectors_A": [[-2.7041, 0.0, 0.0], [-1.3521, -8.8405, 0.0], [0.0, -4.1101, 1.1291]], "atoms_A": [["Ru", -1.354, 9.462, 4.478], ["Ru", -0.002, 7.614, 5.795]]}, "atoms_between_A": [["Ru", -0.001, 4.733, 3.357], ["Ru", 1.351, 6.994, 3.54], ["Ru", -0.001, 0.622, 4.478], ["Ru", 1.351, 2.883, 4.664], ["Ru", 1.351, 5.35, 5.608], ["Ru", -0.001, 7.614, 5.808], ["Ru", 1.352, 1.233, 6.724], ["Ru", 0.0, 3.492, 6.907], ["Ru", 0.0, 5.991, 7.864], ["Ru", 1.352, 8.245, 8.067], ["Ru", 0.0, 1.845, 9.024], ["Ru", 1.352, 4.157, 9.143], ["Ru", 1.352, 6.625, 10.158], ["Ru", 0.0, 8.816, 10.415], ["Ru", 1.352, 2.417, 11.159], ["Ru", 0.001, 4.793, 11.282], ["Ru", 0.0, 0.597, 12.672], ["Ru", 0.001, 7.17, 12.672], ["O", 1.353, 3.823, 12.672], ["Ru", 0.001, 4.792, 14.062], ["Ru", 1.353, 2.416, 14.185], ["Ru", 0.001, 8.815, 14.929], ["Ru", 1.353, 6.624, 15.187], ["Ru", 1.353, 4.154, 16.202], ["Ru", 0.001, 1.843, 16.32], ["Ru", 1.353, 8.242, 17.278], ["Ru", 0.001, 5.988, 17.48], ["Ru", 0.0, 3.49, 18.437], ["Ru", 1.352, 1.231, 18.62], ["Ru", 0.0, 7.611, 19.536], ["Ru", 1.352, 5.348, 19.737], ["Ru", 1.352, 2.88, 20.681], ["Ru", 0.0, 0.619, 20.866], ["Ru", 1.352, 6.991, 21.805], ["Ru", 0.0, 4.73, 21.987]], "upper_crystal": {"fills_the_heights_above_A": 22.466, "vectors_A": [[2.7041, 0.0, 0.0], [1.3521, 8.8405, 0.0], [0.0, 4.1101, 1.1291]], "atoms_A": [["Ru", 0.0, 7.611, 19.55], ["Ru", -1.352, 9.46, 20.867]]}}, "run_times": ["r²SCAN relaxation between two leads, in our DFT code (58 atoms): 13 s on one H200.", "r²SCAN relaxation of a bicrystal and its third vector, in our DFT code, 2 runs (132 to 133 atoms): 129 to 163 s each on 32 vCPUs (AMD EPYC, Intel Xeon).", "r²SCAN relaxation between two leads, in our DFT code, 2 runs (59 to 175 atoms): 79 to 1,205 s each on 32 vCPUs (AMD EPYC, Intel Xeon).", "r²SCAN transmission in our DFT code, in which at least one calculation stopped for want of memory (259 atoms): 708 s on 32 vCPUs (Intel Xeon).", "r²SCAN transmission in our DFT code (259 atoms): 377 s on one H100.", "PBEsol transmission in our DFT code, in which at least one calculation stopped for want of memory (259 atoms): 1,040 s on 32 vCPUs (AMD EPYC 9755).", "PBEsol transmission in our DFT code (259 atoms): 328 s on one H100.", "LAK transmission in our DFT code, in which at least one calculation stopped for want of memory (259 atoms): 790 s on 32 vCPUs (Intel Xeon).", "LAK transmission in our DFT code (259 atoms): 421 s on one H100.", "r²SCAN transmission in our DFT code, 2 runs (86 to 87 atoms): 1,229 to 2,716 s each on 32 vCPUs (AMD EPYC 9755).", "PBEsol transmission in our DFT code, 2 runs (86 to 87 atoms): 1,034 to 1,572 s each on 32 vCPUs (AMD EPYC 9755, Intel Xeon).", "LAK transmission in our DFT code, 2 runs (86 to 87 atoms): 2,266 to 3,057 s each on 32 vCPUs (AMD EPYC 9755).", "r²SCAN relaxation of a bicrystal and its third vector, in our DFT code, 2 runs (44 to 45 atoms): 60 to 278 s each on 16 vCPUs (Intel Xeon)."]}